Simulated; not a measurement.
{"step": "Rh(EtCp)(cod)* → Rh(EtCp)* + cod*", "abbreviations": {"EtCp": "ethylcyclopentadienyl, C7H9", "cod": "1,5-cyclooctadiene, C8H12"}, "face": "Rh(111)", "about": "Part of a network of reactions for the thermal atomic layer deposition of Rh on itself. The slab was cut from the crystal at rev-vdW-DF2's lattice (a = 3.811 Å), and is 6.6 Å thick, with its lowest 50% of atoms held. In rev-vdW-DF2's tests of this slab with Cl, CO and an adatom, a finer k-mesh than the energies' moved an energy of adsorption by up to 0.01 eV (0.6%), a wider cell (where the site was the same) by 0.04 eV (2.1%), and more held layers by 0.06 eV (3.0%), where the percentages are of those energies' mean size. The clean slab has no moment in rev-vdW-DF2, but r²SCAN+rVV10 has a magnetic state that is 3 meV an atom lower, which isn't used.", "method": "Plane-wave PAW DFT in our DFT code. rev-vdW-DF2 made the structures and vibrations, from starts that learned potentials proposed, and r²SCAN+rVV10, optB88-vdW and RPBE are single points on those structures. optB88-vdW is close kin to rev-vdW-DF2, so their agreement shows little, and RPBE has no dispersion, so it binds large fragments too weakly. A star marks what is adsorbed. Each fragment is alone in its cell on a clean face, where a film that grows is crowded and rough. Energies are electronic, with no zero-point energy unless they say so. The slab is Rh100, with its lowest 50 atoms held, in a cell of 1.57 nm² by 25 Å, with a dipole correction. Its k-mesh is 2×2 shifted for structures and 3×3 for energies, which are extrapolated from a Gaussian smearing of 0.2 eV. Each energy had a search for lower electronic states. rev-vdW-DF2's also tested for a magnet, and the other methods have spin only where it found one. Wavenumbers are with the slab held still, so by the reduced mass the stretch of a bond to one of its atoms is too low, by up to about half where that atom is much the lighter. Reactants and products are each at their lowest found, and apart, from runs that aren't among those timed here. For a metal complex that any cycle doses, a whole silane, H2, O2, O3 and N2O, that is only among the forms in which it lands from the gas. Free molecules and solids were relaxed in rev-vdW-DF2 too, in cells and meshes of their own, and each method has one cutoff for them and the slab. Atoms count as bonded within 1.22 times the sum of their covalent radii plus 0.1 Å, and hollows of different stacking aren't told apart.", "search": "The learned potential PET-MAD began 32 scans, and refined the lowest, which it also tried at 24 other places. Another learned potential climbed from 32 copies of the lowest tops. DFT tried 1 of the lowest paths, and a lower one may exist. Moves between sites and conformers are taken to be faster than the step. One calculator jumped between all these structures, which is the likely cause of any warning on its trajectory's energy.", "known_errors": ["Against 15 barriers of small molecules on Ru, Rh, Ir and NiAl, derived from measurements (three are those of functionals that match molecular beams, one of them RPBE), the mean absolute error was 0.41 eV (46% of the mean size) in rev-vdW-DF2, 0.50 (55%) in r²SCAN+rVV10, 0.35 (39%) in optB88-vdW and 0.16 (18%) in RPBE. On average rev-vdW-DF2 put the 7 from the gas 0.56 eV (77%) too low, the 5 splittings on the surface 0.29 eV (31%) too low and the 3 recombinations 0.28 eV (22%) too high. In rev-vdW-DF2, 29 differences between them of over 0.2 eV (0.87 on average) were 58% off, and 86% had the right sign. So rev-vdW-DF2 missed our pass mark (0.2 eV and 25%, with differences under 50% off and 85% right in sign). RPBE met it. Trends between faces are barely tested. No measured case had a halogen, a precursor or a large ligand, or was on Mo or a silicide.", "In all 26 whole reactions that were checked against tabulated enthalpies (of metal halides, carbonyls and RuO₄), all four methods put the way from the gaseous precursor to the film too far uphill, by a mean 1.6 to 1.9 eV a molecule (47% to 57% of the mean size). Their spread doesn't show this error, and how it's shared among the steps is unknown.", "A random 162 steps were searched again on PET-MAD alone, about three times as hard and from another seed. In rev-vdW-DF2 its top was over 0.1 eV lower (about 14% of a typical barrier) in 24, and that much higher in 11. Only 10 of the lower ones were converged saddles that lead to the products, and those were at most 0.5 eV lower.", "As a test of the program alone, VASP made r²SCAN+rVV10 single points on the same structures for 1099 steps of smaller fragments without spin. Its barriers differed from our DFT code's by a mean 0.004 eV (0.6% of their mean size), and by at most 0.03."], "outcome": "The top is a saddle that was converged on DFT's forces, with a negative curvature along its mode. DFT relaxations from its two sides gave the structures before and after it. Those could stop at 0.05 eV/Å, so either may be a shelf and no true minimum. It's the highest point of a path of several stages, not all of which DFT followed. The reactants are still whole on both sides of this saddle, so it only changes how they're bound. A further search went on from there towards the products, and its top lies 0.91 eV lower in rev-vdW-DF2.", "top_above_the_reactants_eV": {"rev-vdW-DF2": 1.54, "r²SCAN+rVV10": 1.59, "optB88-vdW": 1.46, "RPBE": 1.86, "range": "0.40 eV, 25% of their mean size (0.13 eV without RPBE)"}, "top_above_the_free_molecule_eV": {"rev-vdW-DF2": -0.02, "r²SCAN+rVV10": -0.37, "optB88-vdW": -0.16, "RPBE": 2.23, "range": "2.60 eV, 374% of their mean size (0.35 eV without RPBE)", "signs": "differ, but only by RPBE's"}, "reaction_energy_eV": {"rev-vdW-DF2": -1.35, "r²SCAN+rVV10": -1.65, "optB88-vdW": -1.31, "RPBE": -0.6, "range": "1.05 eV, 86% of their mean size (0.34 eV without RPBE)", "signs": "agree"}, "rates": {"about": "By transition-state theory, at kT/h over the highest in free energy of the top and the two sides, with no tunnelling, diffusion or count of equivalent paths. Where two fragments meet, a constant is per site, and is to be multiplied by both coverages. The adsorbate's atoms vibrate harmonically on a rigid slab, with imaginary modes and those under 50 cm⁻¹ raised to that, which understates the entropy of what is loosely bound.", "°C": [200, 300, 400], "forward": {"rev-vdW-DF2_zero_point_change_to_the_top_eV": -0.14, "rev-vdW-DF2_prefactor_over_the_top_at_300_°C_per_s": "1.1e+13", "log10_rate_constant_per_s": {"rev-vdW-DF2": [-1.9, 0.7, 2.6], "r²SCAN+rVV10": [-2.4, 0.3, 2.3], "optB88-vdW": [-1.1, 1.4, 3.2], "RPBE": [-5.3, -2.0, 0.3], "range": [4.2, 3.4, 2.9], "range_without_RPBE": [1.3, 1.1, 0.9]}}, "backward": {"rev-vdW-DF2_zero_point_change_to_the_top_eV": -0.1, "rev-vdW-DF2_prefactor_over_the_top_at_300_°C_per_s": "1.5e+13", "log10_rate_constant_per_s": {"rev-vdW-DF2": [-16.7, -11.4, -7.7], "r²SCAN+rVV10": [-20.3, -14.4, -10.3], "optB88-vdW": [-15.4, -10.3, -6.8], "RPBE": [-12.0, -7.6, -4.4], "range": [8.3, 6.8, 5.9], "range_without_RPBE": [4.9, 4.1, 3.5]}}, "from_the_gas": {"about": "Of an ideal gas that is trapped at every collision, and then either leaves or takes this step, on 15 sites a nm².", "collisions_per_site_and_s_at_10_Pa": [4600.0, 4200.0, 3900.0], "log10_chance_per_collision": {"rev-vdW-DF2": [-3.1, -3.3, -3.4], "r²SCAN+rVV10": [-0.1, -0.4, -0.8], "optB88-vdW": [-1.6, -2.0, -2.3], "RPBE": [-27.1, -23.1, -20.2], "range": [27.0, 22.7, 19.4], "range_without_RPBE": [3.0, 2.9, 2.6]}}}, "in_rev-vdW-DF2": {"apart": {"Rh(EtCp)(cod)*": "C to 1 Rh (×2)", "Rh(EtCp)*": "Rh to 3 Rh", "cod*": "C to 1 Rh (×4); H to 1 Rh"}, "along_the_path": {"before": {"eV_against_the_top_on_the_structures_mesh": -1.33, "parting_Rh1–C28_Å": 2.11, "bonded": "H to 1 Rh"}, "top": {"eV_against_the_top_on_the_structures_mesh": 0.0, "parting_Rh1–C28_Å": 2.18, "bonded": "C to 1 Rh (×2); H to 1 Rh"}, "after": {"eV_against_the_top_on_the_structures_mesh": -0.95, "parting_Rh1–C28_Å": 2.24, "bonded": "Rh to 2 Rh; C to 1 Rh (×2); H to 1 Rh"}}, "at_the_top": {"bonds_to_the_slab_Å": {"C28–Rh(s)": [2.31], "H29–Rh(s)": [1.89], "C30–Rh(s)": [2.12]}, "own_bonds_Å": {"C2–C6": 1.53, "Rh1–C9": 2.21, "C6–C9": 1.49, "Rh1–C10": 2.19, "C9–C10": 1.45, "Rh1–C12": 2.24, "C10–C12": 1.44, "Rh1–C14": 2.23, "C12–C14": 1.42, "Rh1–C16": 2.21, "C9–C16": 1.42, "C14–C16": 1.45, "C18–C20": 1.35, "C20–C22": 1.5, "C22–C25": 1.55, "Rh1–C28": 2.18, "C25–C28": 1.51, "C28–H29": 1.18, "Rh1–C30": 2.37, "C28–C30": 1.47, "Rh1–H31": 1.91, "C30–H31": 1.19, "C30–C32": 1.53, "C18–C35": 1.5, "C32–C35": 1.54}, "bader_charge_e": 0.29, "bader_charges_e": {"Rh1": 0.43, "C2": 0.02, "C6": 0.06, "C9": -0.05, "C10": -0.09, "C12": -0.07, "C14": -0.08, "C16": -0.08, "C18": -0.05, "C20": -0.04, "C22": 0.05, "C25": 0.05, "C28": -0.24, "C30": -0.16, "C32": 0.04, "C35": 0.04}, "work_function_eV": {"clean": 5.42, "with_it": 3.82}, "d_band_centre_of_the_bonded_atoms_when_clean_eV": -1.77, "largest_move_of_a_slab_atom_Å": 0.1, "wavenumbers_cm-1": "183i 32 41 46 58 68 76 79 95 129 133 149 153 179 201 207 224 244 289 301 308 329 339 358 396 406 465 509 561 577 606 623 649 671 722 759 762 769 784 797 803 812 826 852 861 874 875 888 948 956 959 970 984 990 1008 1025 1037 1039 1055 1061 1080 1131 1168 1172 1186 1197 1200 1233 1240 1246 1272 1286 1291 1308 1317 1324 1336 1351 1364 1372 1382 1398 1408 1411 1417 1436 1437 1459 1462 1600 2118 2157 2805 2806 2849 2906 2926 2946 2950 2952 2960 2964 2980 2992 3005 3007 3044 3064 3124 3130 3144", "structure_Å": "Rh1 0.00 0.00 3.34; C2 -0.33 -4.60 3.71; H3 -0.71 -4.76 4.73; H4 -1.18 -4.62 3.01; H5 0.34 -5.44 3.45; C6 0.43 -3.27 3.59; H7 1.31 -3.27 4.25; H8 0.81 -3.17 2.55; C9 -0.44 -2.09 3.91; C10 -1.51 -1.58 3.09; H11 -1.84 -2.01 2.14; C12 -2.15 -0.49 3.76; H13 -2.98 0.10 3.37; C14 -1.47 -0.29 4.99; H15 -1.70 0.47 5.73; C16 -0.42 -1.29 5.09; H17 0.26 -1.42 5.93; C18 1.15 1.80 5.17; H19 0.34 1.73 5.91; C20 2.12 0.85 5.22; H21 1.99 0.05 5.96; C22 3.36 0.80 4.39; H23 4.15 0.27 4.95; H24 3.74 1.82 4.22; C25 3.17 0.08 3.03; H26 4.05 0.33 2.40; H27 3.23 -1.01 3.19; C28 1.88 0.36 2.30; H29 1.38 -0.58 1.80; C30 1.21 1.65 2.14; H31 0.03 1.56 2.24; C32 1.70 2.89 2.90; H33 1.40 3.79 2.33; H34 2.80 2.90 2.88; C35 1.13 3.03 4.31; H36 0.08 3.36 4.22; H37 1.65 3.85 4.83; Rh(s) 2.15 -0.28 0.10; Rh(s) 0.82 2.04 0.10"}}, "notes": ["Rh(EtCp)(cod)* is taken as it lands from the gas, with no full bond from its Rh to the slab. A form with one may be much lower, and may be the one in which it lands on another face.", "Whatever has over nine atoms other than H is in a wider cell than the rest. Each energy is taken against its own cell's clean slab.", "In RPBE the reactant lies above the free molecule at this structure, so that method's rates here mean little."], "run_times": ["a search for a fragment's poses with the learned potential PET-MAD (137 atoms): 1,999 s on 16 vCPUs (Intel Xeon).", "a search for a step's saddles with the learned potential PET-MAD, 2 runs (137 atoms): 2,710 to 6,809 s each on 16 vCPUs (AMD EPYC, Intel Xeon).", "rev-vdW-DF2 search for a saddle and its ends in our DFT code, with the learned potential PET-MAD choosing the steps, 3 runs (137 atoms): 3,099 to 12,362 s each on 16 vCPUs (AMD EPYC, Intel Xeon).", "rev-vdW-DF2 relaxation of a slab in our DFT code (100 atoms): 59 s on 16 vCPUs (AMD EPYC).", "rev-vdW-DF2 single point on a slab in our DFT code, with a search for lower electronic states, 2 runs (100 atoms): 37 to 712 s each on 16 vCPUs (AMD EPYC).", "r²SCAN+rVV10 single point on a slab in our DFT code, with a search for lower electronic states, 2 runs (100 to 137 atoms): 352 to 452 s each on 16 vCPUs (AMD EPYC, Intel Xeon).", "optB88-vdW single point on a slab in our DFT code, with a search for lower electronic states, 2 runs (100 to 137 atoms): 75 to 248 s each on 16 vCPUs (AMD EPYC, Intel Xeon).", "RPBE single point on a slab in our DFT code, with a search for lower electronic states, 2 runs (100 to 137 atoms): 57 to 198 s each on 16 vCPUs (AMD EPYC, Intel Xeon).", "searches for saddles and their ends with a learned potential, and not DFT (137 atoms): 25 s on one shared H100.", "rev-vdW-DF2 single point on a slab in our DFT code, with a search for lower electronic states (137 atoms): 769 s on 32 vCPUs (Intel Xeon).", "a run of our DFT code that needed more memory, 7 runs (137 atoms): 982 to 2,984 s each on 16 vCPUs (AMD EPYC, Intel Xeon).", "rev-vdW-DF2 force constants of an adsorbate by finite differences in our DFT code, 7 runs (137 atoms): 1,473 to 5,226 s each on 32 vCPUs (AMD EPYC, Intel Xeon)."]}